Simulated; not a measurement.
{"formula": "K2Pu2Br7", "space_group": "Cmmm", "property": "relaxed structure and formation energy", "method": {"name": "r²SCAN+rVV10", "program": "dft", "known_error": "On compounds of Pa to Cm in our tests, with or without rVV10, it missed over 50 measured formation enthalpies by 0.07 to 0.08 eV per atom and 147 volumes by 2.2% on average."}, "notes": ["A learned potential took the relaxation's first steps, and DFT finished it. No distortion of lower symmetry was looked for, except any that an order of spins or orbitals brings, so the crystal may be unstable against one.", "The values with spin–orbit coupling rest on a further run, with no atom moved and the spins started along c. All the others leave it out. With Pa to Cm we haven't tested the coupling's effect on the formation energy against measurement, and it can differ much between functionals and between programs.", "The hull is built from a list of measured and predicted phases of these elements, in the same method. Most of those were relaxed by a learned potential and then loosely by DFT, which in a few left the potential's cell as it was.", "In our tests the cohesive energies of Th to Cm missed by up to 1 eV per atom.", "The density takes Pu's mass number as 244.", "A label such as Br1 counts that element's sites, in the structure's order.", "The formation energy is relative to bcc K, distorted δ-Pu (not its usual form, antiferromagnetic in r²SCAN+rVV10, unlike the real metal) and solid Br₂.", "Our list of phases has no other structure of this formula, so none was compared.", "A partly filled 5f shell has several states in r²SCAN, and a calculation can end in one that is up to 0.1 eV per atom above the lowest, with another gap and another ranking of the magnetic orders. In our tests, r²SCAN's volumes for metals with moments on plutonium ran from 6% too small to 10% too large. In our tests, r²SCAN put plutonium's dihalides, Pu₂Cl₅ and Pu₂Br₅ 50 to 150 meV per atom below mixtures of the metal and the trihalide. That is doubtful, since a study of the phase diagram of Pu and PuCl₃ found no lower chloride (Los Alamos report LADC-5728).", "The moments on plutonium are the spins alone, without the orbital moment, which opposes the spin and is usually as large or larger. The real moments on plutonium, and their order, may be quite different, and in many such metals they vanish. With five 5f electrons plutonium's real moment is about 1 μB at most, and with six it is zero, so a larger spin here doesn't mean a larger real moment.", "Plutonium has no stable isotope, so this crystal is radioactive.", "Without a U, r²SCAN+rVV10 can turn an insulating oxide or halide with moments into a metal.", "r²SCAN+rVV10 can give a metal moments that are too large, or that the real one lacks, and can choose the wrong order."], "caution": "Some of these results are doubtful; see the notes after them.", "values": {"formation_energy_eV_per_atom": -1.923, "energy_above_hull_meV_per_atom": 36, "cohesive_energy_eV_per_atom": 3.71, "band_gap_eV": 0.0, "states_at_fermi_level_per_eV_per_atom": 0.78, "unenhanced_sommerfeld_coefficient_mJ_per_K2_per_mol_of_atoms": 1.83, "density_g_per_cm3": 4.82, "volume_Å3_per_atom": 35.29, "magnetic_order": "ferromagnetic", "kind_of_order_is_decided_in_this_method": false, "net_moment_μB_per_formula_unit": 11.0, "formation_energy_with_spin_orbit_eV_per_atom": -1.878, "band_gap_with_spin_orbit_eV": 0.0, "states_at_fermi_level_with_spin_orbit_per_eV_per_atom": 0.85, "dimensions_of_bonding": 3, "is_polar": false, "nearest_neighbours_Å": {"Pu–Br": 3.0, "K–Br": 3.19}, "neighbours": {"K": "6 Br (2 at 3.19 and 4 at 3.34 Å)", "Pu": "7 Br (2 at 3.00, 4 at 3.02 and 1 at 3.07 Å)", "Br1": "2 Pu at 3.07 Å (180° apart)", "Br2": "2 Pu at 3.00 Å and 2 K at 3.19 Å", "Br3": "2 Pu at 3.02 Å (103° apart) and 2 K at 3.34 Å"}, "lowest_mixture_of_other_formulas": [{"formula": "K2PuBr5", "space_group": "Pnma", "share_of_atoms": 0.727, "formation_energy_eV_per_atom": -2.012, "structure_is_by_analogy": true}, {"formula": "Pu3Br7", "space_group": "P6_3mc", "share_of_atoms": 0.26, "formation_energy_eV_per_atom": -1.907, "structure_is_from": "Alexandria"}, {"formula": "Pu", "share_of_atoms": 0.013}], "energy_above_that_mixture_meV_per_atom": 36}, "structure": {"cell": {"a": 9.383, "b": 10.977, "c": 7.538}, "sites": [["K", "4g", 0.264, 0, 0], ["Pu", "4j", 0, 0.2204, 0.5], ["Br", "2c", 0.5, 0, 0.5], ["Br", "4k", 0, 0, 0.2658], ["Br", "8m", 0.25, 0.25, 0.2518]], "relaxed_in": "r²SCAN+rVV10", "before_relaxation": {"source": "a calculated one from the Alexandria database", "space_group": "Cmmm", "cell": {"a": 9.541, "b": 11.009, "c": 7.754}, "sites": [["K", "4g", 0.2553, 0, 0], ["Pu", "4j", 0, 0.222, 0.5], ["Br", "2c", 0.5, 0, 0.5], ["Br", "4k", 0, 0, 0.273], ["Br", "8m", 0.25, 0.25, 0.2588]]}}, "notes_on_the_results": {"notes": ["The states at the Fermi level are averaged over about 0.1 eV. Its bands overlap so little that this average may be what gives it most of them, so they and the Sommerfeld coefficient are only rough.", "Through its 7 Br, Pu shares edges with 3 Pu, and a corner with 1 Pu. That count leaves out K.", "The magnetic order is undecided, since the lowest states are too close to rank with confidence.", "Any gap is under 0.05 eV, as the valence and conduction bands touch or nearly do. DFT can miss strong correlation in the 5f bands of plutonium, so the real states at the Fermi level may be quite different."]}, "run_times": {"relaxation_and_ground_state": ["The learned potential PET-OMat, first guess at the structure, which DFT may not use (11 atoms): 10 s on 4 vCPUs (Intel Xeon).", "r²SCAN+rVV10 single point (11 atoms, 32 k-points, spin-polarised): 91 s on 4 vCPUs (Intel Xeon).", "r²SCAN+rVV10 single point, 16 runs (spin-polarised, light settings): from 22 s (11 atoms, 96 k-points) to 55 s (22 atoms, 54 k-points) on 16 vCPUs (Intel Xeon), summing to 10 min.", "r²SCAN+rVV10 relaxation, 4 runs (spin-polarised): from 94 s (11 atoms, 256 k-points, 2 steps) to 5.7 min (22 atoms, 128 k-points, 2 steps) on 16 vCPUs (Intel Xeon), summing to 13 min.", "r²SCAN+rVV10 single point with band energies, 2 runs (11 atoms, 256 k-points, spin-polarised): 52 s (bands at 4 k-points) and 1.8 min (bands at 120 k-points) on 16 vCPUs (Intel Xeon).", "r²SCAN+rVV10 single point with density of states (11 atoms, 48 k-points, 384-point k-mesh for the density of states, spin-polarised): 45 s on 16 vCPUs (Intel Xeon).", "r²SCAN+rVV10+SOC single point with density of states (11 atoms, 48 k-points, 384-point k-mesh for the density of states): 4.7 min on 16 vCPUs (Intel Xeon).", "Together these used 8.5 vCPU-hours."]}}